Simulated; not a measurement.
{"film": "amorphous In–Ga–Zn oxide (In:Ga:Zn = 3:2:1)", "defect": "one F in place of an O", "series": "F atoms in place of O in amorphous In–Ga–Zn oxide (In:Ga:Zn = 3:2:1), from site to site", "method": "Plane-wave PAW DFT in our DFT code, at the one k-point (¼, ¼, ¼) and at the film's own fixed lattice. r²SCAN found the structures, with the middle of a smooth cutoff at 330 eV in the searches and then at 540 eV. HSE06, DD-PBE0 and HISS are single points at those structures, at 510 eV. DD-PBE0 has 1/ε∞ = 0.267 of exact exchange, by the film's calculated ε∞, and HISS is a double range-separated hybrid. An even number of electrons was relaxed without spin, and then tested for a lower magnetic state in r²SCAN, but not in the hybrids. \"HSE06, relaxed\" is no single point, but has each structure converged again in HSE06. At each charge DFT relaxed starting structures about the site. Where a first round of those gave a form of the wanted sort, with an even number of electrons, a learned potential proposed more. The lowest form of that sort was taken, which needn't be the lowest in the cell. Where hops were searched, it then settled, step by step, into any lower minimum that it reaches with its charge kept, either over less than 0.2 eV or, if that minimum is no hop away, by a way no higher than its lowest hop. The film wasn't annealed about it. At +1 it's the ion F⁻ at the chosen O's site, or within 2.5 Å of it. At −1, r²SCAN searched for a form that traps two further electrons on metals, of which one lies within 4.2 Å of that site or of the ion. Where there is none, or the level (+1/−1) lies over the conduction edge, it's a shallow donor as far as this search shows, and any such trap is at most metastable. Its starts had the ion at or beside its site, so that form and level are for an ion that has had no time to diffuse away. Parting into a neutral vacancy and a distant ion is often lower, and is estimated apart, where both were calculated. That adds the vacancy's formation energy to that of the added ion that is its cell's lowest in r²SCAN, with no interaction or barrier. Charge 0 wasn't searched, since all three traps of one electron that we tested gave it to the band in a larger cell. A formation energy has the Fermi level at the same method's conduction edge, counts F from ½F₂ and O from ½O₂ at rest, and has Kumagai and Oba's correction for a charge's images. A level (q/q′) is the Fermi level at which those charges' lowest forms tie. Unless they say otherwise, levels are counted from the same method's conduction edge in the perfect cell, with its atoms at rest, so a positive one is in the band. The valence edge is that cell's highest filled level, and a level under it means that the holes would rather be in the band. Two charges' forms may lie at different places, and what is calculated from both then includes the energy of that move. The edges are from a 2×2×2 mesh through Γ. Electrons that spread over more than a quarter of the atoms are the band's, and give no value. Atoms' charges and spins, lengths and harmonic wavenumbers are r²SCAN's, the last with all but the defect's own atoms held. A free energy adds the ideal gases, those atoms' modes and an O₂'s spin states, less the chosen O's three modes for each O of the film that those atoms include or replace, and no other change in the film's vibrations or edges. To see whether the glass itself had relaxed, each of r²SCAN's forms was undone and relaxed, which can miss a gain. A form one hop away wasn't, and may include one. It's the end of a hop that was recorded, and others may end lower. In, Ga and Zn count as bonded to O, F or N within 2.65, 2.35 and 2.5 Å, and to Cl within 0.35 more. Two anions are bonded within 2.1 Å, or 2.3 with Cl. A metal's count of O leaves out an added O₂. Its bond to O is broken or made if it passes that length by 0.15 Å on both sides. Coordinates are in Å from the middle of the defect's anions, or from the O that has most of a lone hole, as are a form's distances to the chosen site and to other forms. The film's change leaves out any atom that is added or taken out, with its bonds.", "film's_making": "The film is modelled by 8 cubic, periodic and stoichiometric cells of 174 atoms, with no surface and no hydrogen of their own. A learned potential cooled each from a melt, at 10 K/ps from 1,900 to 700 K, at no pressure. r²SCAN relaxed the cells to zero pressure, though a cube keeps a shear stress of about 1 GPa, and aged them: it put a vacancy (neutral, and +2) or a proton at each O, or a hydride beside each metal atom, relaxed, undid that and relaxed again, and kept any form that was over 0.04 eV lower with no O–O or metal–metal bond. A wider search can still find lower ones. A sputtered or ALD film isn't made so, and its structure may differ.", "known_errors": "At 30 sites of ten such defects in three compositions, r²SCAN's search was repeated with up to twice the starts and other random shakes. Of their 55 forms, 51 kept their energy within 0.05 eV. The other four differed by 0.3 to 0.5 eV (20 to 35% of r²SCAN's mean gap), two each way, so a search can miss a lower form. The two that fell were among the five traps beside F or Cl, so the level (+1/−1) may well be too high, there by 0.15 eV. In cells four times as large, relaxed again in r²SCAN at the lower cutoff and with no new search, 55 formation energies moved by 0.13 eV, and 39 levels by 0.12 (root mean squares; both about 9% of that gap). Those of charged added O, of two holes and of two trapped electrons moved by up to 0.5. At the same structures, 16 r²SCAN levels differed in VASP by 0.04 eV, and 47 formation energies by 0.08 (root mean squares; 3 and 6% of that gap). From each method's conduction edge, 27 two-electron levels of added O, and of N, F or Cl in an O's place, lay on average 0.60 eV higher in r²SCAN than in the RPA with G₀W₀'s edge, and 0.42 higher in HSE06 (20 and 14% of G₀W₀'s gap). DD-PBE0's and HISS's differed from the RPA's by 2 and 4% of it (root mean squares).", "lab_check": "No energy or level of this defect in an amorphous film was compared with a measurement, so those and their trends with composition are unchecked. In crystals, the enthalpies of making ZnF₂ and GaF₃ from their metals' oxides and F₂, with O₂ given off, were compared with measured ones, at 298 K and with r²SCAN's harmonic modes. HSE06's were 2.5% off (0.05 eV for each F; a root mean square), within our bar of 0.2 eV, r²SCAN's and DD-PBE0's 3%, and HISS's 6%. In crystalline In₂O₃ and ZnO, r²SCAN's search found no form that traps further electrons. That agrees with measured films of In₂O₃ and (Mg,Zn)O, in which F is a shallow donor, though most of their F gives no carrier. HSE06's gap of amorphous InGaZnO₄ is 21% under measured ones, and DD-PBE0's and HISS's are 8 to 9% over.", "cell": {"atoms": "In36 Ga24 Zn12 O102", "side_Å": 13.07, "film's_density_g/cm³": 6.15}, "site": "cell 7, site 80 (In2Ga2), an O that was chosen at random, apart from its cell's others", "that_O_in_the_perfect_film": {"its_metals_(and_how_many_O_each_has)": "Ga at 1.88 Å (4 O), Ga at 1.89 Å (4 O), In at 2.25 Å (6 O), In at 2.29 Å (6 O)", "Bader_charge_e": -1.33, "electron's_potential_energy_over_the_mean_at_O_eV": -0.44, "atoms_within_3.5_Å_of_it_xyz": "O 0.00 0.00 0.00; Ga 0.39 1.65 0.81; Ga 1.09 -1.19 0.98; In -2.22 -0.33 -0.12; In 0.61 -0.90 -2.02; O 1.29 -2.33 -0.53; O -0.10 -1.75 2.19; O 1.72 2.29 -0.36; O -1.62 -0.91 -2.21; O -0.82 2.77 -0.04; O 0.06 0.99 -2.74; O 0.70 1.24 2.56; O 2.85 -0.69 1.04; O -2.48 0.26 1.87; O -2.15 -2.44 -0.06; O 2.73 -0.26 -1.78"}, "cell's_gap_eV": {"r²SCAN": 1.29, "HSE06": 2.39, "DD-PBE0": 3.25, "HISS": 3.32, "HSE06, relaxed": 2.43}, "calculated_static_permittivity_in_the_correction": 14.0, "charges": [{"charge": "+1", "starting_structures": "26", "it_is": "a fluoride ion", "its_anions": [{"atom": "F", "its_metals_(and_how_many_O_each_has)": "Ga at 1.92 Å (3 O), In at 2.39 Å (5 O), In at 2.42 Å (5 O)", "Bader_charge_e": -0.81}], "from_the_chosen_site_Å": 0.07, "film's_change": {"furthest_move": "Ga by 0.56 Å", "move_over_0.5_Å": "1 Ga", "bonds_made": "1 Ga–O"}, "atoms_within_3.5_Å_xyz": "F 0.00 0.00 0.00; Ga 0.43 1.68 0.83; In 0.64 -0.95 -2.10; Ga 1.27 -1.67 1.15; In -2.39 -0.35 -0.20; O -0.25 -1.61 2.08; O 1.30 -2.33 -0.62; O -0.82 2.70 -0.07; O 1.71 2.23 -0.40; O -1.59 -0.90 -2.21; O 0.08 0.97 -2.73; O 0.72 1.26 2.55; O -2.51 0.30 1.78; O 2.87 -0.81 1.02; O -2.17 -2.44 -0.11; O 2.75 -0.25 -1.84", "its_own_atoms'_wavenumbers_cm⁻¹": [405, 272, 204], "formation_energy_eV": {"r²SCAN": -0.68, "HSE06": -0.46, "DD-PBE0": -0.09, "HISS": -0.02, "HSE06, relaxed": -0.42}, "of_which_the_images'_correction_in_r²SCAN_eV": 0.1, "to_add_for_a_free_energy_eV": {"against": "1 bar of F₂ and 0.2 bar of O₂", "100 °C": -0.08, "400 °C": -0.14}}, {"charge": "−1", "starting_structures": "51, of which 30 shared their charge with a band, or had no bond to hold it", "it_is": "a fluoride ion, with two electrons trapped near it", "its_anions": [{"atom": "F", "its_metals_(and_how_many_O_each_has)": "Ga at 1.94 Å (3 O), In at 2.33 Å (5 O), In at 2.52 Å (5 O)", "Bader_charge_e": -0.81}], "trapped_electrons": {"of_the_highest_filled_level": "In with 3 O has 17% (and gains 0.64 e), Ga with 3 O has 16% (and gains 0.51 e)", "closest_of_those_metals": "In–Ga at 2.58 Å, against 3.19 in the perfect film"}, "from_the_chosen_site_Å": 0.28, "film's_change": {"furthest_move": "O by 2.12 Å", "move_over_0.5_Å": "3 O, 1 In and 1 Ga", "bonds_broken": "5 In–O", "bonds_made": "5 In–O and 1 Ga–O"}, "atoms_within_3.5_Å_xyz": "F 0.00 0.00 0.00; Ga 0.56 1.74 0.66; In -2.26 -0.44 -0.35; Ga 1.42 -1.52 1.36; In 0.74 -1.08 -2.15; O 1.28 -2.22 -0.48; O -0.75 2.61 -0.30; O 1.82 2.17 -0.63; O -2.39 0.11 1.65; O -1.46 -1.01 -2.37; O 1.06 1.52 2.32; O 0.25 0.85 -2.86; O -2.01 -2.52 -0.24; O 3.06 -0.77 0.94; O 2.86 -0.40 -1.95", "its_own_atoms'_wavenumbers_cm⁻¹": [391, 242, 204], "trapped_electrons'_Kohn–Sham_level_from_the_conduction_edge_eV": {"r²SCAN": -0.81, "HSE06": -1.51, "DD-PBE0": -2.32, "HISS": -2.17, "HSE06, relaxed": -1.59}, "formation_energy_eV": {"r²SCAN": 0.94, "HSE06": 0.8, "DD-PBE0": 0.45, "HISS": 0.64, "HSE06, relaxed": 0.75}, "of_which_the_images'_correction_in_r²SCAN_eV": 0.09, "to_add_for_a_free_energy_eV": {"against": "1 bar of F₂ and 0.2 bar of O₂", "100 °C": -0.08}}], "between_the_charges'_forms_in_r²SCAN_Å": {"+1 and −1": 0.2}, "levels_from_the_conduction_edge_eV": {"(+1/−1)": {"r²SCAN": 0.81, "HSE06": 0.63, "DD-PBE0": 0.27, "HISS": 0.33, "HSE06, relaxed": 0.58}}, "stablest_of_these_charges_at_the_conduction_edge,_before_any_hop": {"r²SCAN": "+1", "HSE06": "+1", "DD-PBE0": "+1", "HISS": "+1", "HSE06, relaxed": "+1"}, "those_methods_agree_on_it": true, "formation_energy_of_this_site's_bare_vacancy,_before_any_settling_elsewhere,_by_charge_eV": {"+2": {"r²SCAN": 4.0, "HSE06": 4.21, "DD-PBE0": 5.0, "HISS": 5.49, "HSE06, relaxed": 4.24}, "0": {"r²SCAN": 3.92, "HSE06": 3.8, "DD-PBE0": 3.85, "HISS": 4.29, "HSE06, relaxed": 3.77}}, "energy_of_filling_it_from_½F₂,_with_electrons_at_the_conduction_edge_eV": {"from charge 0 to +1": {"r²SCAN": -4.6, "HSE06": -4.26, "DD-PBE0": -3.94, "HISS": -4.31, "HSE06, relaxed": -4.19}, "from charge +2 to +1": {"r²SCAN": -4.68, "HSE06": -4.67, "DD-PBE0": -5.09, "HISS": -5.51, "HSE06, relaxed": -4.66}}, "if_it_parts_into_that_vacancy_and_a_distant_ion": {"added_ions_compared_in_this_cell": 2, "formation_energy_of_the_lowest_at_−1_eV": {"r²SCAN": -2.98, "HSE06": -2.93, "DD-PBE0": -3.33, "HISS": -3.59, "HSE06, relaxed": -2.95}, "its_sum_with_the_neutral_vacancy's_eV": {"r²SCAN": 0.94, "HSE06": 0.88, "DD-PBE0": 0.52, "HISS": 0.7, "HSE06, relaxed": 0.82}, "that_sum_over_the_searched_form_at_−1_eV": {"r²SCAN": 0.0, "HSE06": 0.07, "DD-PBE0": 0.07, "HISS": 0.06, "HSE06, relaxed": 0.07}, "level_(+1/−1)_with_that_sum,_from_the_conduction_edge_eV": {"r²SCAN": 0.81, "HSE06": 0.67, "DD-PBE0": 0.31, "HISS": 0.36, "HSE06, relaxed": 0.62}}, "notes": ["At charge −1, the film doesn't go back once the defect is undone, but in r²SCAN stays 0.40 eV over where it began.", "In r²SCAN, HSE06, DD-PBE0, HISS and relaxed HSE06 it's a shallow donor here, unless the ion can leave its site behind, and this form at −1 is at most metastable."], "note_on_the_runs": "A run of rough relaxations has up to four, with the time of all and the steps of the longest.", "run_times": ["rough r²SCAN relaxations of a search, in our DFT code, 32 runs (174 atoms): 131 to 4,893 s each on 4 vCPUs (AMD EPYC, Intel Xeon).", "relaxations with a learned potential, and not DFT (174 atoms): 7 s on one shared H100.", "r²SCAN relaxation and single point, in our DFT code, 3 runs (174 atoms): 196 to 324 s each on 8 vCPUs (AMD EPYC).", "single points in HSE06, DD-PBE0, HISS, with the search for lower states, in our DFT code, 2 runs (174 atoms): 41 to 44 s each on one H100.", "HSE06 relaxation and single point, in our DFT code, 2 runs (174 atoms): 27 to 34 s each on one H100.", "r²SCAN force constants by finite differences, in our DFT code, 3 runs (174 atoms): 235 to 443 s each on 8 vCPUs (AMD EPYC, Intel Xeon).", "the molecule F₂ in each method, with its modes, in our DFT code (2 atoms): 270 s on 8 vCPUs (AMD EPYC).", "the molecule O₂ in each method, in our DFT code (2 atoms): 291 s on 8 vCPUs (AMD EPYC).", "rough r²SCAN relaxations of a search, in our DFT code (174 atoms): 15 s on one H200.", "r²SCAN relaxation and single point, in our DFT code (174 atoms): 17 s on one H200.", "single points in HSE06, DD-PBE0, HISS, with the search for lower states, in our DFT code (174 atoms): 40 s on one H200.", "HSE06 relaxation and single point, in our DFT code (174 atoms): 29 s on one H200.", "single points in r²SCAN, HSE06, DD-PBE0, HISS, with the search for lower states, in our DFT code (174 atoms): 172 s on one H200.", "single points in HSE06, with the search for lower states, in our DFT code (174 atoms): 41 s on one H200."]}